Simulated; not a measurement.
{"formula": "Y4AuGe8", "space_group": "Pmm2", "property": "plasma frequency and Fermi velocity", "method": {"name": "r²SCAN", "program": "The DFT code and BoltzTraP2 26.3.1", "known_error": "In our tests on 28 metals, its plasma frequencies missed the measured ones by 13% in the median and were mostly too high, most of all in the magnets Fe and FeSn, at 1.7 and 2.6 times the measured."}, "notes": ["BoltzTraP2 interpolated the bands from 962 irreducible k-points. The sums over the Fermi surface are at 300 K, without spin–orbit coupling. The plasma frequency is Drude's, unscreened. All electrons are taken to have one mean free path λ, which isn't calculated. Correlations that make electrons heavier are left out."], "values": {"plasma_frequency_eV": 4.02, "rms_fermi_velocity_1e5_m_per_s": 7.02, "resistivity_times_mean_free_path_1e-16_ohm_m2": 23.7, "lowest_plasma_frequency_eV": 1.3, "highest_plasma_frequency_eV": 5.13, "resistivity_times_mean_free_path_along_best_axis_1e-16_ohm_m2": 14.6, "resistivity_times_mean_free_path_along_worst_axis_1e-16_ohm_m2": 148}, "structure": {"cell": {"a": 3.929, "b": 4.049, "c": 17.233}, "sites": [["Y", "1a", 0, 0, 0], ["Y", "1b", 0, 0.5, 0.4762], ["Y", "1c", 0.5, 0, 0.2028], ["Y", "1d", 0.5, 0.5, 0.6835], ["Au", "1a", 0, 0, 0.7612], ["Ge", "1a", 0, 0, 0.3441], ["Ge", "1a", 0, 0, 0.6163], ["Ge", "1b", 0, 0.5, 0.1492], ["Ge", "1b", 0, 0.5, 0.8622], ["Ge", "1c", 0.5, 0, 0.527], ["Ge", "1c", 0.5, 0, 0.8632], ["Ge", "1d", 0.5, 0.5, 0.0565], ["Ge", "1d", 0.5, 0.5, 0.3354]], "relaxed_in": "r²SCAN", "starting_structure": "a calculated one from the Alexandria database"}, "ground_state": {"method": "r²SCAN", "program": "dft", "energy_above_hull_meV_per_atom": 68, "magnetic_order": "none"}, "notes_on_the_results": {"notes": ["The plasma frequency is 5.13 eV along a, 4.52 along b and 1.30 along c, with a root mean square of 4.02. On their own k-mesh, these sums have 0.26 states per eV and atom at the Fermi level.", "The resistivity times λ is 14.6 × 10⁻¹⁶ Ω m² along a, 19.6 along b and 148 along c, with a harmonic mean of 23.7."]}, "run_times": {"this_property": ["r²SCAN single point with band energies, 7 runs (13 atoms, 180 k-points): from 10 s (bands at 66 k-points) to 2.2 min (bands at 962 k-points) on 16 vCPUs, summing to 7.1 min.", "BoltzTraP2, band interpolation and Boltzmann transport, 4 runs (13 atoms): from 4 s (6 bands, 66 irreducible k-points) to 7 s (7 bands, 962 irreducible k-points) on 4 vCPUs (Intel Xeon), summing to 20 s.", "Together these used 1.9 vCPU-hours."]}}